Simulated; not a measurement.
{"film": "amorphous In–Ga–Zn oxide (In:Ga:Zn = 4:1:1)", "defect": "one added H", "method": "Plane-wave PAW DFT in VASP 6.6.1, with the potentials In_d, Ga_d_GW, Zn, O and H, at 450 eV, in a periodic amorphous cell of about 72 metal atoms, made self-consistent at the one k-point (¼, ¼, ¼). Each run begins with a rough one in PBEsol, which in a charged cell gives a BRMIX warning, as it starts from neutral atoms. Every run is a single point at a structure that r²SCAN relaxed in our DFT code, in a cell that a learned potential had quenched. A defect's structure is a minimum from a search about one site. It needn't be the lowest there, nor its charge the stable one. The cell has one defect for about 100 O, and a uniform background cancels any charge. Its O are matched to the perfect film's by the least movement, which also names any vacant site, and a distance from the defect is from the nearest of that site and its H. r²SCAN and LAK are meta-GGAs, and HSE06 is a screened hybrid. A quadrupole coupling, as NMR sees it, is C_Q = eQV_zz/h, where V_zz is the largest principal value in size of the electric field gradient at the nucleus, with the atoms at rest and no spin. η is that tensor's asymmetry, from 0 to 1, and near 1 the sign of C_Q means little. Q is 2.85783 for ²H, −25.58 for ¹⁷O, 772 for ¹¹⁵In, 107 for ⁷¹Ga and 122 for ⁶⁷Zn, in mb (Pyykkö, Mol. Phys. 116, 1328, 2018), the last good to 8%. The cores are frozen, so their polarisation is left out. The atoms described are any H, any hydroxyl's O, the nearest metal to any H on metal and, where electrons are trapped, the nearby metal or pair of metals whose spheres gain most s electrons in r²SCAN. Beside an H, those must also match the metals that hold the electrons in our DFT code. If that leaves no O or no metal, the most changed one is added, which is that within 4 Å whose 1s level the defect moves most, up or down. In, Ga and Zn count as bonded to O within 2.65, 2.35 and 2.5 Å, and to H within 2.45, 2.2 and 2.25, and H to O within 1.3.", "film's_making": "The film is modelled by 7 cubic, periodic and stoichiometric cells of 174 atoms, with no surface and no hydrogen of their own. A learned potential cooled each from a melt, at 10 K/ps from 1,900 to 700 K, at no pressure. 1 more of this film's cells was dropped for beginning to crystallise. r²SCAN relaxed the cells to zero pressure, though a cube keeps a shear stress of about 1 GPa, and aged them: it put a vacancy (neutral, and +2) or a proton at each O, or a hydride beside each metal atom, relaxed, undid that and relaxed again, and kept any form that was over 0.04 eV lower with no O–O or metal–metal bond. A wider search can still find lower ones. A sputtered or ALD film isn't made so, and its structure may differ.", "known_errors": "Against PySCF's r²SCAN with all electrons in 11 small molecules, the gradients at In, Ga and Zn were on average 10 to 12% too small with the usual potentials, and 2 to 4% with semicore ones, which free the next s and p shells. With either they were about 4% too small at O, and 3% too large at H. In four cells of amorphous InGaZnO₄, semicore potentials raised In's by 10%, Ga's by 9% and Zn's by 4%. No value here is corrected for that. In five defects' cells with the usual potentials, a cutoff of 600 eV or four k-points moved an element's in r²SCAN by under 1% on average. No larger cell was tried, and no second code has repeated a film.", "lab_check": "Against seven measured couplings of Zn, Ga and O in crystalline oxides and hydroxides, r²SCAN's median miss was 20%, which misses our bar of 15%, LAK's 20% and HSE06's 18%. r²SCAN's were 20 to 26% too small at three Ga, 43% at the one Zn, and up to 17% too large at three O. With semicore potentials, which we tried afterwards, its median miss was 18%. We found none at In or H, or in a film.", "series": "Quadrupole couplings: added H atoms in amorphous In–Ga–Zn oxide (In:Ga:Zn = 4:1:1)", "cell": {"name": "cell 5, site 103", "atoms_with_no_defect": "In48 Ga12 Zn12 O102", "side_Å": 13.17, "film's_density_g/cm³": 6.37}, "charge": "+1", "hydrogen_is": "a hydroxyl", "atoms_within_4_Å_of_the_defect_or_described_below,_by_their_numbers_in_this_cell,_xyz_in_Å": "H 174: 0.00 0.00 0.00; O 161: -0.35 -0.25 0.89; O 112: -0.21 0.50 -1.68; O 111: 2.20 0.78 1.20; Ga 52: 0.96 -0.20 2.47; In 29: -1.31 1.79 1.47; In 23: 0.34 -1.41 -2.40; In 0: -2.08 -1.69 1.09; In 1: -2.32 0.24 -1.92; O 72: 2.11 -1.82 -1.33; O 103: -2.60 1.74 -0.30; In 4: 3.12 -0.85 0.23; O 78: 1.86 -2.02 1.76; O 141: -2.66 0.13 2.12; O 83: -0.12 1.26 3.20; O 92: -0.38 3.41 0.43; Zn 71: 0.19 1.86 -3.00; O 100: -3.38 -1.01 -0.47; O 94: -1.67 -1.33 -3.10; In 12: 2.28 3.13 0.55; O 172: -0.22 -1.34 3.68; O 129: -1.11 -3.41 1.69", "about_this_form": ["A wider search in r²SCAN has since found a lower form at this site and charge.", "The film doesn't go back once this defect is undone, so its changes include a lasting rearrangement."], "nuclei": [{"nucleus": "²H of atom 174", "is": "a hydroxyl's H", "neighbours_(and_how_many_O_each_metal_has)": "nearest O at 0.991 and 1.77 Å; its O has Ga at 2.05 Å (6 O), In at 2.26 Å (5 O), In at 2.34 Å (6 O)", "C_Q_MHz": {"r²SCAN": 0.219, "LAK": 0.217, "HSE06": 0.219}, "η": {"r²SCAN": 0.05, "LAK": 0.05, "HSE06": 0.05}}, {"nucleus": "¹⁷O of atom 161", "is": "a hydroxyl's O", "neighbours_(and_how_many_O_each_metal_has)": "Ga at 2.05 Å (6 O), In at 2.26 Å (5 O), In at 2.34 Å (6 O); H at 0.991 Å", "from_the_defect_Å": 0.99, "in_the_perfect_film": "Ga at 1.94 Å (5 O), In at 2.11 Å (5 O), In at 2.13 Å (5 O)", "moved_from_there_Å": 0.2, "in_the_perfect_film_in_r²SCAN": {"C_Q_MHz": 5.85, "η": 0.42}, "C_Q_MHz": {"r²SCAN": -4.77, "LAK": -4.97, "HSE06": -4.79}, "η": {"r²SCAN": 0.68, "LAK": 0.63, "HSE06": 0.69}}, {"nucleus": "¹¹⁵In of atom 0", "is": "the most changed metal within 4 Å", "neighbours": "O at 2.07, 2.14, 2.14, 2.17 and 2.26 Å; nearest metal In at 3.25 Å", "from_the_defect_Å": 2.89, "in_the_perfect_film": "O at 2.09, 2.13, 2.16, 2.16 and 2.18 Å; nearest metal In at 3.19 Å", "moved_from_there_Å": 0.1, "in_the_perfect_film_in_r²SCAN": {"C_Q_MHz": 258, "η": 0.31}, "C_Q_MHz": {"r²SCAN": -256, "LAK": -253, "HSE06": -274}, "η": {"r²SCAN": 0.82, "LAK": 0.82, "HSE06": 0.79}}], "other_atoms_within_4_Å": {"columns": "the atom (and its neighbours), its distance from the defect in Å, C_Q in MHz in the perfect film in r²SCAN, the same here in r²SCAN, LAK and HSE06, and η here in r²SCAN", "rows": ["O 112 (In2Zn, was In3Zn) 1.77 1.36 3.04 2.93 3.12 0.51", "O 111 (In3Ga, was In4Ga) 2.62 -2.07 2.49 2.34 2.59 0.48", "Ga 52 (6 O, was 5 O) 2.66 -13.1 7.1 7.1 7.3 0.17", "In 29 (6 O, was 5 O) 2.67 -216 238 235 250 0.24", "In 23 (5 O) 2.81 -238 209 204 224 0.91", "In 1 (5 O) 3.02 245 222 221 235 0.74", "O 72 (In2Ga) 3.09 6.14 5.80 5.42 6.01 0.36", "O 103 (In4, was In3) 3.14 3.48 2.42 2.25 2.58 0.22", "In 4 (6 O) 3.24 -209 -214 -212 -227 0.96", "O 78 (In3GaZn, was In3Zn) 3.27 2.70 3.09 2.91 3.17 0.22", "O 141 (In4) 3.40 -3.11 2.95 2.77 3.07 0.50", "O 83 (In3Ga, was In2Ga) 3.44 5.29 -2.22 -2.13 -2.30 0.72", "O 92 (In2Zn) 3.46 6.16 2.96 2.92 3.03 0.57", "Zn 71 (4 O) 3.54 23.2 -23.4 -23.7 -24.5 0.69", "O 100 (In3Zn) 3.56 -2.19 -2.04 -2.05 -2.07 0.27", "O 94 (In2Ga) 3.76 4.34 3.82 3.42 4.06 0.52", "In 12 (5 O) 3.91 -313 -360 -357 -383 0.54", "O 172 (In2GaZn) 3.92 2.94 2.98 2.81 3.12 0.45", "O 129 (In3Zn) 3.96 -3.13 -3.99 -3.73 -4.18 0.39"]}, "run_times": ["r²SCAN ground state, with core levels and field gradients, in VASP, 2 runs (174 to 175 atoms): 583 to 695 s each on 16 vCPUs (AMD EPYC).", "LAK ground state, with core levels and field gradients, in VASP (175 atoms): 769 s on 16 vCPUs (AMD EPYC).", "HSE06 ground state, with core levels and field gradients, in VASP (175 atoms): 4,402 s on 16 vCPUs (Intel Xeon)."]}